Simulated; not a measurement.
{"property": "XPS core-level shifts at a defect", "host": "monoclinic HfO₂", "formula": "HfO2", "space_group": "P2_1/c", "defect": "Ca on a site of Hf next to an interstitial H", "symbol": "Ca_Hf–H_i(-1)", "charge": -1, "series": ["Core-level shifts of Ca in monoclinic HfO₂", "Core-level shifts of the host's atoms around a guest on a site of Hf next to an interstitial H in monoclinic HfO₂"], "method": "Every value is calculated by DFT, and not measured, in the plane-wave PAW program VASP 6.6.1. The cell has 144 sites, on a lattice from r²SCAN in our DFT code, with one mean-value k-point, a cutoff of 410 eV and the PAW files Ca_sv, H, Hf_sv_GW and O. The start is the lowest state of this charge in an earlier search of many sites, shapes and spins, in r²SCAN and HSE06. Its relaxation is in the meta-GGA r²SCAN, as a closed shell. That state's bonds, charges and core levels are used to choose at most three atoms, within 5.5 Å of the defect. On that structure, r²SCAN, the screened hybrid HSE06 and the GGA PBEsol give each one's binding energy as the difference of two total energies (ΔSCF), without and with a whole core hole. Its electron leaves the cell, the valence electrons relax, and the atoms and the other core electrons are held. The hole has no spin, and there is no spin–orbit coupling. Such an energy holds a constant of the PAW file, so only its shift is given, from a reference in the same supercell. Our own code aligns each cell with the perfect one by its far atoms' core levels, and takes out the potential of a charged defect's images, as Kumagai and Oba's point charges (Phys. Rev. B 89, 195205) in the crystal's calculated static permittivity. Bader charges are from critic2, with the smooth valence density summed in the whole density's basins, so they can differ from all-electron ones. The warm-ups start from neutral atoms' density, which in a charged cell draws a harmless warning from VASP's mixer (BRMIX).", "definitions": "A positive shift is to a higher binding energy. It's that between two peaks of one sample, with one Fermi level, in the limit of few defects. A defect that moves the Fermi level also moves all the peaks together, which isn't counted. A charged defect's own potential is counted, with no screening by free carriers or by a nearby defect of the other sign. The initial-state part is from the Kohn–Sham core level in the ground state, and the screening part is the rest, which is negative where the electrons screen the hole better than at the reference. The final state is the one that an SCF with a closed shell reached, and there are no satellites, widths or intensities. Few atoms lie beside a dilute defect, so a shift doesn't show that its peak could be seen. A small v is a vacancy.", "lab_check": "This method missed its lab check, whose mark was a mean miss of 25%. On 36 shifts of a host's atom with one or two known bonds changed, r²SCAN's mean miss was 0.63 eV, or 56% of the measured shifts' mean size (59% in HSE06 and 52% in PBEsol). Of the 34 that were measured at 0.3 eV or more, it gave 33 the right sign and 1 almost no shift, but it gave the smaller shift of Si–H in silicon the wrong sign. All are lines of O, C, Si, Ge or As, so no metal's line was checked, and none was measured at a lone defect in a bulk crystal. They are of the same bond at a surface, at an interface or in a film, where its strain, screening and charge differ. Our shift was too large in 13 of the 14 where our defect was charged (mostly O–H), and too small in 15 of the 22 where it was neutral. On 6 shifts between two forms of a guest, mostly in heavily doped or implanted samples, r²SCAN's mean miss was 2.55 eV (89%), with every sign right. Most of that miss is from two shifts in SiO₂ between forms of opposite charge, which it made about 2.5 times too large.", "known_error": "In our tests in r²SCAN, a cell about twice as large moved 35 shifts at 16 charged defects by a mean 0.02 eV (1.5% of their mean size) and at most 0.08, and 12 shifts at 6 neutral ones by a mean 0.04 eV (6%) and at most 0.15, at a deep defect in silicon. A cutoff of 600 eV with harder PAW files for the light elements moved 20 shifts by a mean 0.01 eV (0.7%). Like atoms' core levels in the perfect cells differ by up to 0.04 eV, and mostly by under 0.01, so a shift of under 0.1 eV means little. Searching 61 defects again, with three times the random moves, found a lower state at 7 of their 183 stable charges (4%).", "notes": ["H has no core level."], "lines": [{"line": "Ca 2p", "atom": "Ca1", "which": "the defect's own Ca", "neighbours_in_r²SCAN": "1 H at 2.17 Å and 7 O at 2.24 to 2.37 Å", "Bader_charge_in_r²SCAN_e": 1.55, "against": "the line of Ca_Hf(-2) in the same crystal", "shift_eV": {"r²SCAN": 0.41, "HSE06": 0.44, "PBEsol": 0.39}, "agreement_between_methods": "The three methods agree on the sign. They span 0.05 eV, or 12% of their mean size.", "parts_in_r²SCAN_eV": {"initial_state": 0.44, "screening": -0.03}, "alignment_and_images_included_in_r²SCAN_eV": 0.2, "reference_sites_in_r²SCAN": [{"neighbours": "7 O at 2.20 to 2.40 Å", "Bader_charge_e": 1.56}]}, {"line": "O 1s", "atom": "O3", "which": "an O that is bonded to H, and is on or near a site of its own, 1.0 Å from the nearest part of the defect", "neighbours_in_r²SCAN": "1 H at 0.99 Å, 2 Hf at 2.09 to 2.22 Å and 1 Ca at 2.30 Å", "Bader_charge_in_r²SCAN_e": -1.36, "against": "the line of O on the same kind of site in the perfect crystal", "shift_eV": {"r²SCAN": 1.38, "HSE06": 1.39, "PBEsol": 1.24}, "shift_from_the_mean_line_of_all_its_sites_eV": {"r²SCAN": 1.13, "HSE06": 1.13, "PBEsol": 1.0}, "agreement_between_methods": "The three methods agree on the sign. They span 0.15 eV, or 11% of their mean size.", "parts_in_r²SCAN_eV": {"initial_state": 0.67, "screening": 0.71}, "alignment_and_images_included_in_r²SCAN_eV": -0.23, "reference_sites_in_r²SCAN": [{"share": 0.5, "neighbours": "4 Hf at 2.14 to 2.25 Å", "Bader_charge_e": -1.35, "shift_from_the_mean_eV": 0.24}, {"is_this_atom's": true, "share": 0.5, "neighbours": "3 Hf at 2.04 to 2.14 Å", "Bader_charge_e": -1.29, "shift_from_the_mean_eV": -0.24}]}, {"line": "O 1s", "atom": "O7", "which": "of the O at and around the defect, the one with the largest negative initial-state shift, which is on or near a site of its own, 2.3 Å from the nearest part of the defect", "neighbours_in_r²SCAN": "3 Hf at 2.09 to 2.20 Å and 1 Ca at 2.29 Å", "Bader_charge_in_r²SCAN_e": -1.35, "against": "the line of O on the same kind of site in the perfect crystal", "shift_eV": {"r²SCAN": -0.65, "HSE06": -0.68, "PBEsol": -0.62}, "shift_from_the_mean_line_of_all_its_sites_eV": {"r²SCAN": -0.41, "HSE06": -0.42, "PBEsol": -0.39}, "agreement_between_methods": "The three methods agree on the sign. They span 0.06 eV, or 9% of their mean size.", "parts_in_r²SCAN_eV": {"initial_state": -0.67, "screening": 0.02}, "alignment_and_images_included_in_r²SCAN_eV": -0.22, "reference_sites_in_r²SCAN": [{"is_this_atom's": true, "share": 0.5, "neighbours": "4 Hf at 2.14 to 2.25 Å", "Bader_charge_e": -1.35, "shift_from_the_mean_eV": 0.24}, {"share": 0.5, "neighbours": "3 Hf at 2.04 to 2.14 Å", "Bader_charge_e": -1.29, "shift_from_the_mean_eV": -0.24}]}], "structure_in_r²SCAN": {"shape": "One Ca lies on a 7-fold site of Hf, with 1 H at 2.17 Å and 7 O at 2.24 to 2.37 Å. One H lies between the sites, with 1 O at 0.99 Å. Those two atoms are 2.17 Å apart.", "largest_force_eV_per_Å": 0.03, "triplet_above_the_closed_shell_at_this_structure_and_k_point_eV": 4.72, "nearest_and_most_shifted_atoms": {"columns": "atom, x, y and z (Å from the defect's middle), Bader charge (e), and initial-state shift (eV; Ca 2p, Hf 4f and O 1s) from its own site in the perfect crystal, or for one of the defect's own atoms from its reference", "rows": ["Ca1 -0.973 0.329 0.354 +1.55 +0.44", "H2 0.973 -0.328 -0.354 +0.65 –", "O3 0.530 -1.213 -0.458 -1.36 +0.67", "O4 1.101 1.182 0.501 -1.31 -0.54", "O5 -1.572 1.812 -1.219 -1.34 -0.62", "O6 -2.049 1.901 1.560 -1.34 -0.49", "O7 -2.544 -0.971 1.389 -1.35 -0.67", "O8 -0.058 -0.448 2.329 -1.29 -0.64", "O9 -1.986 -0.882 -1.412 -1.35 -0.50", "Hf10 2.179 -2.451 -0.136 +2.63 -0.16", "O11 3.161 -0.818 -1.346 -1.36 -0.11", "O12 2.754 -0.938 1.273 -1.36 -0.14", "O13 0.798 -0.430 -3.035 -1.30 -0.12", "Hf14 -0.401 -1.925 -2.340 +2.66 -0.02", "Hf15 2.519 0.667 -2.766 +2.64 -0.11", "Hf16 1.615 0.640 2.453 +2.63 -0.32", "Hf17 -1.271 -1.909 2.916 +2.63 -0.38"]}, "references": {"Ca_Hf(-2)": "One Ca lies on a 7-fold site of Hf, with 7 O at 2.20 to 2.40 Å."}, "primitive_cell_Å": ["5.1136 0.0000 -0.0068", "0.0000 5.1816 0.0000", "-0.8647 0.0000 5.2237"], "supercell_matrix": [[-1, 2, -1], [1, 2, 1], [2, -1, -1]], "nearest_image_Å": 12.4}, "run_times": ["r²SCAN relaxation in VASP, with core levels and a triplet's single point, 2 runs (144 to 145 atoms): 676 to 723 s each on 16 vCPUs (AMD EPYC, Intel Xeon).", "r²SCAN relaxation of the perfect cell in VASP, with core levels and Bader charges (144 atoms): 341 s on 16 vCPUs (AMD EPYC).", "r²SCAN single point in VASP, and its Bader charges in critic2, 3 runs (144 to 145 atoms): 248 to 311 s each on 16 vCPUs (AMD EPYC).", "r²SCAN single points without a core hole and with each, in VASP, from a semilocal warm-up, 3 runs (144 to 145 atoms): 543 to 1,020 s each on 16 vCPUs (AMD EPYC).", "HSE06 single point without a core hole, in VASP, from a semilocal warm-up, 3 runs (144 to 145 atoms): 1,096 to 2,205 s each on 16 vCPUs (AMD EPYC, Intel Xeon).", "HSE06 single point with a core hole, in VASP, from a semilocal warm-up, 6 runs (144 to 145 atoms): 1,126 to 2,240 s each on 16 vCPUs (AMD EPYC, Intel Xeon).", "PBEsol single points without a core hole and with each, in VASP, from a semilocal warm-up, 3 runs (144 to 145 atoms): 370 to 591 s each on 16 vCPUs (AMD EPYC, Intel Xeon).", "PBEsol single point without a core hole, in VASP, from a semilocal warm-up (144 atoms): 222 s on 16 vCPUs (AMD EPYC)."]}